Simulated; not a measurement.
{"formula": "SrMg2Ag", "space_group": "Cmcm", "property": "Bader charges", "method": {"name": "r²SCAN, with Bader's analysis of the density", "program": "our DFT code", "known_error": "In our tests on over 100 crystals, our DFT code's and VASP's mean charges of an element differed by 0.01 e in the median, and by about 0.3 e at most, in perchlorates, where our DFT code's match a calculation with all the electrons."}, "notes": ["A Bader charge is not an oxidation state: in a salt it's usually smaller, and in an alloy it also counts how the atoms share the space.", "Our own script averages the atoms' charges, and gives any maximum of the density on a bond between two like atoms of a non-metal or metalloid to those atoms.", "Electrons between the atoms, as in an electride, count as an atom's unless the density has a maximum there."], "structure": {"cell": {"a": 4.491, "b": 11.345, "c": 8.5}, "sites": [["Sr", "4c", 0, 0.0538, 0.25], ["Mg", "8f", 0, 0.3401, 0.0573], ["Ag", "4c", 0, 0.7712, 0.25]], "relaxed_in": "r²SCAN", "starting_structure": "a calculated one from the Materials Cloud three-dimensional crystals database, as copied in the data set Massive Atomic Diversity"}, "values": {"mean_charges_e": {"Sr": 1.26, "Mg": 0.78, "Ag": -2.82}, "mean_basin_volumes_Å3": {"Sr": 22.8, "Mg": 18.1, "Ag": 49.2}}, "ground_state": {"method": "r²SCAN", "program": "our DFT code", "energy_above_hull_meV_per_atom": 0, "magnetic_order": "none"}, "run_times": {"this_property": ["Our DFT code, r²SCAN single point with Bader charges (8 atoms, 432 k-points): 40 s on 4 vCPUs (AMD EPYC)."]}}